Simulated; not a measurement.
{"series": "added O (2 for each (1×1) cell), on bare B2 (110) faces of the class: metal", "what_changes": "the material, and with it the slab's cell and thickness", "about": "These values are gathered from the members' own records, and the series may have further members that aren't given here. A pair of members is compared in the methods that have both. The methods disagree on it if two put it in opposite orders, each by more than any stated margin, and it's otherwise too close to tell if one is within that margin. Signs are counted likewise. A percentage is null where the mean size is within the margin. Agreement between methods doesn't show that they're right.", "quantities": [{"quantity": "the mean energy of 1/2 O₂(g) → O(surface), in eV", "methods_and_checks": ["r²SCAN+rVV10, on the lowest structures that a search on learned potentials and DFT's relaxations found. A mean or a change counts from the starting surface. RPBE and rev-vdW-DF2 are single points on the r²SCAN+rVV10 structures and lattice, and of those only rev-vdW-DF2 has dispersion. The cell keeps the untreated lattice, so a modified layer can be strained. Energies have no zero-point, thermal or spin–orbit terms, and none is a barrier. Against measurements, r²SCAN+rVV10 overbound atoms on metals by a mean 12% of their bonds (28% for halogens), where RPBE erred by 5%, and its shifts of levels were off by 38%. Both missed our marks."], "members": [{"member": "bare NiAl(110), at 17.3 per nm²", "note": "Back bonds broken in the cell: 76. Added atoms that lie beneath a neighbour: 8. Atoms other than H, N, O, S and halogens that lie over 1.2 Å from the starting places that they best match: 12 Al (up to 2.5 Å; 12 lifted by over 1.5 Å, and at most 2.2) and 8 Ni (up to 2.4 Å). With so many moved, another matching of the atoms could give far fewer broken and new bonds. New bonds among the surface's own atoms: 36 Ni–Ni and 4 Al–Ni. Its own record lists a doubt.", "r²SCAN+rVV10": -4.17, "RPBE": -3.5, "rev-vdW-DF2": -4.07}, {"member": "bare RuAl(110), at 16.0 per nm²", "note": "Back bonds broken in the cell: 73. Added atoms that lie beneath a neighbour: 8. Atoms other than H, N, O, S and halogens that lie over 1.2 Å from the starting places that they best match: 8 Al (up to 5.6 Å; 7 lifted by over 1.5 Å, and at most 4.6) and 7 Ru (up to 4.9 Å). With so many moved, another matching of the atoms could give far fewer broken and new bonds. New bonds among the surface's own atoms: 39 Ru–Ru and 2 Al–Ru. Its own record lists a doubt.", "r²SCAN+rVV10": -4.03, "RPBE": -3.31, "rev-vdW-DF2": -3.93}], "agreement": {"margin": 0.03, "all methods": {"on_each_member's_sign": {"agree": 2, "disagree": 0}, "on_each_pair's_order": {"agree": 1, "disagree": 0}}, "RPBE against r²SCAN+rVV10": {"on_each_member's_sign": {"agree": 2, "disagree": 0}, "on_each_pair's_order": {"agree": 1, "disagree": 0}, "mean_difference": 0.695, "mean_absolute_difference_as_percent_of_the_mean_size": 17.0, "mean_absolute_difference_in_changes_between_members_as_percent_of_their_mean_size": 35.7}, "rev-vdW-DF2 against r²SCAN+rVV10": {"on_each_member's_sign": {"agree": 2, "disagree": 0}, "on_each_pair's_order": {"agree": 1, "disagree": 0}, "mean_difference": 0.1, "mean_absolute_difference_as_percent_of_the_mean_size": 2.4, "mean_absolute_difference_in_changes_between_members_as_percent_of_their_mean_size": 0.0}}}, {"quantity": "the change of the work function, in eV", "methods_and_checks": ["r²SCAN+rVV10, on the lowest structures that a search on learned potentials and DFT's relaxations found. A mean or a change counts from the starting surface. RPBE and rev-vdW-DF2 are single points on the r²SCAN+rVV10 structures and lattice, and of those only rev-vdW-DF2 has dispersion. The cell keeps the untreated lattice, so a modified layer can be strained. Energies have no zero-point, thermal or spin–orbit terms, and none is a barrier. Against measurements, r²SCAN+rVV10 overbound atoms on metals by a mean 12% of their bonds (28% for halogens), where RPBE erred by 5%, and its shifts of levels were off by 38%. Both missed our marks. A rebuilt layer's shift of levels depends on the structure that its search ended in, which all the methods share. In 76 such layers a second search moved it by a mean 22% (0.24 eV) in r²SCAN+rVV10, and by up to 2 eV, with a change of sign. It moved 78 plain overlayers' shifts by a mean 4%, and seven of those by 0.05 to 0.5 eV."], "members": [{"member": "bare NiAl(110), at 17.3 per nm²", "note": "Its own record lists a doubt.", "r²SCAN+rVV10": 1.29, "RPBE": 1.23, "rev-vdW-DF2": 1.32}, {"member": "bare RuAl(110), at 16.0 per nm²", "note": "Its own record lists a doubt.", "r²SCAN+rVV10": 0.12, "RPBE": 0.13, "rev-vdW-DF2": 0.16}], "agreement": {"margin": 0.03, "all methods": {"on_each_member's_sign": {"agree": 2, "disagree": 0}, "on_each_pair's_order": {"agree": 1, "disagree": 0}}, "RPBE against r²SCAN+rVV10": {"on_each_member's_sign": {"agree": 2, "disagree": 0}, "on_each_pair's_order": {"agree": 1, "disagree": 0}, "mean_difference": -0.025, "mean_absolute_difference_as_percent_of_the_mean_size": 5.0, "mean_absolute_difference_in_changes_between_members_as_percent_of_their_mean_size": 6.0}, "rev-vdW-DF2 against r²SCAN+rVV10": {"on_each_member's_sign": {"agree": 2, "disagree": 0}, "on_each_pair's_order": {"agree": 1, "disagree": 0}, "mean_difference": 0.035, "mean_absolute_difference_as_percent_of_the_mean_size": 5.0, "mean_absolute_difference_in_changes_between_members_as_percent_of_their_mean_size": 0.9}}}]}